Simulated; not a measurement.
{"material": "amorphous B₄₃N₂₇Si₁₆H₁₄ at 2.610 g/cm³", "family": "covalent amorphous films", "design": {"base": "B", "second": "Si", "second_percent": 16, "third": "N", "third_percent": 27, "fourth": "H", "fourth_percent": 14, "packing": 96}, "nominal_atomic_percent": {"B": 43.0, "H": 14.0, "N": 27.0, "Si": 16.0}, "method": "Learned potentials (NEPs) cooled 6 melts of about 112 atoms (starting temperature 3300 to 3800 K) at 7.3 to 33 K/ps, at the design's density. Of several coolings of each, the amorphous one of lowest energy was annealed by the learned potential PET-MAD. The amorphous ones were 6 from NEP89. r²SCAN+rVV10 then relaxed each glass's atoms at 0 K. Springs hindered gas molecules from forming while it was hot, and where there is Si they also hinder any O from bonding to C or H. The density is an input. So fast a quench leaves far more dangling bonds than a real film has, and the composition may really crystallise or unmix. VASP then calculated the cells in r²SCAN+rVV10 at one k-point, without spin. A cell counts as relaxed if no force is over 0.15 eV/Å. A learned potential proposes how the ions follow a strain or a field, and directions in which it slides are pinned. That can leave one cell's modulus a fifth too high. The moduli are Voigt's averages, an upper bound. Neighbours are counted within 0.4 Å of the sum of their covalent radii but not across four-membered rings, and their means are over the atoms other than hydrogen. The mean bond length averages each kind of bond's median, and leaves out bonds to hydrogen. The formation energy is from the elements' crystals and molecules, whose runs had their own cutoff and k-meshes, with no correction. The electrons' responses are plain r²SCAN's. The spectrum is of independent electrons on a finer mesh, with the empty bands raised by HSE06's shift. The index is at 633 nm, from ε∞ in a finite field, with that spectrum's dispersion. A defect's absorption can pull a cell's index below √ε∞.", "check_against_measurements": {"summary": "Against measurements on deposited films, at their measured densities, this method's mean error, and its root-mean-square error in a change, were: Young's modulus 15% high and 31% (9 cases, and 4 with no value); index 31% high and 76% (10 cases, and 7 with no value); dielectric constant κ 4% low and 23% (13 cases, and 1 with no value). Over amorphous materials of all sorts, they were 1% high and 2% for 50 bond lengths, and 1% high and 13% for 53 coordination numbers. The index did no better than predicting no change. No formation energy or thermal conductivity was compared.", "properties": {"Young's modulus": {"bar": "missed, with an error in a change of 31%, against a bar of 22% and 143% for predicting no change", "least_change_taken_as_resolved": "37%"}, "dielectric constant κ": {"bar": "missed, with an error in a change of 23%, against a bar of 15% and 40% for predicting no change", "least_change_taken_as_resolved": "27%"}, "mean bond length": {"bar": "missed, with an error in a change of 2.7% among films, against a bar of 2% and 22% for predicting no change", "least_change_taken_as_resolved": "4%"}, "mean coordination number": {"bar": "missed, with an error in a change of 13% (15% among films), against a bar of 10% and 69% for predicting no change", "least_change_taken_as_resolved": "17%"}}, "failed": {"refractive index": "an error in a change of 76%, against a bar of 3.5% and 18% for predicting no change"}}, "density_g_per_cm3": {"mean": 2.61, "standard_error": 0.0, "cells": 6}, "youngs_modulus_gpa": {"mean": 243.449, "standard_error": 5.309, "cells": 6}, "mean_coordination": {"mean": 4.13, "standard_error": 0.041, "cells": 6}, "mean_bond_length_angstrom": {"mean": 1.725, "standard_error": 0.005, "cells": 6}, "formation_energy_ev_per_atom": {"mean": -0.374, "standard_error": 0.017, "cells": 6}, "pressure_gpa": {"mean": 8.187, "standard_error": 0.812, "cells": 6}, "reuss_lower_bound_on_youngs_modulus_gpa": 226.808, "neighbours": {"B": {"B": {"number": 2.394, "median_distance_angstrom": 1.764}, "H": {"number": 0.298, "median_distance_angstrom": 1.208}, "N": {"number": 1.363, "median_distance_angstrom": 1.476}, "Si": {"number": 0.543, "median_distance_angstrom": 2.043}}, "H": {"B": {"number": 0.915, "median_distance_angstrom": 1.208}, "N": {"number": 0.117, "median_distance_angstrom": 1.025}, "Si": {"number": 0.128, "median_distance_angstrom": 1.481}}, "N": {"B": {"number": 2.177, "median_distance_angstrom": 1.476}, "H": {"number": 0.061, "median_distance_angstrom": 1.025}, "Si": {"number": 1.05, "median_distance_angstrom": 1.741}}, "Si": {"B": {"number": 1.454, "median_distance_angstrom": 2.043}, "H": {"number": 0.111, "median_distance_angstrom": 1.481}, "N": {"number": 1.759, "median_distance_angstrom": 1.741}, "Si": {"number": 0.963, "median_distance_angstrom": 2.32}}}, "notes_on_the_results": {"remarks": ["Cell 2 gave no response to a field. Its ε∞ was very uneven or far too large, as a level in the gap can make it, and is left out.", "Cell 3 gave no response to a field. Its ε∞ was very uneven or far too large, as a level in the gap can make it, and is left out.", "Cell 4 gave no response to a field. Its ε∞ was very uneven or far too large, as a level in the gap can make it, and is left out.", "HSE06's highest filled and lowest empty levels at Γ, which may be a defect's, lie 1.67, 0.41, 1.44, 1.69 eV apart in the cells. It puts the six levels on each side of the gap 0.57 eV further apart, on average, than r²SCAN does."]}, "run_times": ["melt and quenches on learned NEPs in LAMMPS, and an anneal on PET-MAD-S 1.6, 6 runs (110 to 114 atoms): 5,798 to 7,456 s each on 4 vCPUs (AMD EPYC).", "r²SCAN+rVV10 relaxation in VASP, 6 runs (110 to 114 atoms): 341 to 642 s each on 16 vCPUs (AMD EPYC, Intel Xeon).", "r²SCAN response to a field in VASP, 4 runs (110 to 114 atoms): 340 to 782 s each on 16 vCPUs (AMD EPYC, Intel Xeon).", "r²SCAN+rVV10 force constants in VASP, 4 runs (110 to 114 atoms): 412 to 802 s each on 16 vCPUs (AMD EPYC).", "r²SCAN+rVV10 elastic constants in VASP, 6 runs (110 to 114 atoms): 509 to 1,185 s each on 16 vCPUs (AMD EPYC, Intel Xeon).", "HSE06 levels in VASP, 4 runs (110 to 114 atoms): 43 to 94 s each on 16 vCPUs (AMD EPYC, Intel Xeon).", "r²SCAN optical spectrum in VASP, 4 runs (110 to 114 atoms): 175 to 347 s each on 16 vCPUs (AMD EPYC, Intel Xeon)."]}